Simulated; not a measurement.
{"formula": "Sc2Ag3", "space_group": "I4/mmm", "property": "relaxed structure and formation energy", "method": {"name": "r²SCAN", "program": "dft", "known_error": "On alloys and other crystals with few anions or none in our tests, it missed measured formation enthalpies by 0.05 eV per atom and volumes by 1.5% on average. Its competing phases and elements may have used any of our builds. Put on one zero, their energies agreed within 0.13 meV per atom in nine of ten, but about one magnetic run in fifty ended in another state."}, "notes": ["A learned potential took the relaxation's first steps, and DFT finished it. No distortion of lower symmetry was looked for, except any that an order of spins or orbitals brings, so the crystal may be unstable against one.", "The hull is built from a list of measured and predicted phases of these elements, in the same method. Most of those were relaxed by a learned potential and then loosely by DFT, which in a few left the potential's cell as it was.", "In our tests the cohesive energies of 22 transition metals missed by 0.4 eV per atom on average, and a compound carries its elements' errors in proportion.", "The states at the Fermi level are averaged over about 0.1 eV.", "A label such as Ag1 counts that element's sites, in the structure's order.", "The formation energy is relative to hcp Sc (ferromagnetic in r²SCAN, unlike the real metal; the moments lower that metal by about 40 meV per Sc atom) and fcc Ag.", "Our list of phases has no other structure of this formula, so none was compared."], "values": {"formation_energy_eV_per_atom": -0.26, "energy_above_hull_meV_per_atom": 21, "cohesive_energy_eV_per_atom": 3.59, "band_gap_eV": 0.0, "states_at_fermi_level_per_eV_per_atom": 0.62, "unenhanced_sommerfeld_coefficient_mJ_per_K2_per_mol_of_atoms": 1.46, "density_g_per_cm3": 7.17, "volume_Å3_per_atom": 19.14, "magnetic_order": "none", "dimensions_of_bonding": 3, "is_polar": false, "nearest_neighbours_Å": {"Ag–Ag": 2.89, "Sc–Ag": 2.9}, "neighbours": {"Sc": "9 Ag (4 at 2.90, 4 at 2.98 and 1 at 2.99 Å) and 5 Sc (1 at 3.31 and 4 at 3.50 Å)", "Ag1": "8 Sc at 2.98 Å and 6 Ag (2 at 3.16 and 4 at 3.50 Å)", "Ag2": "5 Ag (4 at 2.89 and 1 at 3.16 Å) and 5 Sc (4 at 2.90 and 1 at 2.99 Å)"}, "lowest_mixture_of_other_formulas": [{"formula": "ScAg2", "space_group": "I4/mmm", "share_of_atoms": 0.6, "formation_energy_eV_per_atom": -0.292, "structure_is_from": "the Materials Project"}, {"formula": "ScAg", "space_group": "Pm-3m", "share_of_atoms": 0.4, "formation_energy_eV_per_atom": -0.266, "structure_is_from": "the Materials Project"}], "energy_above_that_mixture_meV_per_atom": 21}, "structure": {"cell": {"a": 3.5, "c": 15.628}, "sites": [["Sc", "4e", 0, 0, 0.394], ["Ag", "2a", 0, 0, 0], ["Ag", "4e", 0, 0, 0.2025]], "relaxed_in": "r²SCAN", "before_relaxation": {"source": "a calculated one from the Alexandria database", "space_group": "I4/mmm", "cell": {"a": 3.522, "c": 15.776}, "sites": [["Sc", "4e", 0, 0, 0.3939], ["Ag", "2a", 0, 0, 0], ["Ag", "4e", 0, 0, 0.2018]]}}, "notes_on_the_results": {"notes": ["The relaxed crystal is itself among the listed phases, one from Alexandria.", "No lower state came from starting with parallel or opposed spins."]}, "run_times": {"relaxation_and_ground_state": ["The learned potential PET-MAD, first guess at the structure, which DFT may not use (5 atoms): 17 s on 4 vCPUs (AMD EPYC).", "r²SCAN single point, 12 runs: from 6 s (5 atoms, 400 k-points, light settings) to 19 s (10 atoms, 200 k-points, spin-polarised, light settings) on 4 vCPUs (AMD EPYC), summing to 2.3 min.", "r²SCAN relaxation (5 atoms, 512 k-points, 5 steps): 17 s on 4 vCPUs (AMD EPYC).", "r²SCAN relaxation (5 atoms, 1,125 k-points, 4 steps): 8 s on 16 vCPUs (AMD EPYC).", "r²SCAN single point with band energies (5 atoms, 512 k-points, bands at 223 k-points): 11 s on 4 vCPUs (AMD EPYC).", "Together these used 14 vCPU-minutes."]}}